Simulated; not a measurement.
{"material": "amorphous Ga₀.₆Hf₀.₄O₁.₇ on 4H-SiC", "family": "amorphous insulators on GaN and silicon carbide", "design": {"channel": "4H-SiC", "host": "Ga", "guest": "Hf", "share": 0.4, "nitrogen": 0}, "what": "one cell of amorphous Ga₀.₆Hf₀.₄O₁.₇", "formula": "Ga24Hf16O68", "method": "Quenched from the melt with the learned potential PET-MAD, which also gave the vibrations, and relaxed with its cell in r²SCAN (our DFT code). The gap with vibrations is from one snapshot, so its difference from the gap at rest is noisy. A gap is at Γ. It passes over one filled level for every 20 anions, and up to as many empty ones that are spread over fewer than ten atoms. The optical permittivity is from r²SCAN in VASP.", "check_against_measurements": {"summary": "Barriers for holes were compared with 18 photoemission values from three groups, mostly of simple oxides on GaN. A change of insulator within one group's values was 0.63 eV off, against 1.03 eV for predicting no change, but among the metal oxides alone it was hardly better than predicting no change. Barriers for electrons failed the same check (1.6 eV off, no better than no change), and oxynitrides, the interface's own dipole and the other properties are unchecked.", "properties": {"barrier for holes": {"bar": "missed, with an error in a change of 0.63 eV, where 0.5 was allowed and predicting no change gives 1.03", "least_change_taken_as_resolved": "0.65 eV"}}, "failed": {"barrier for electrons": "an error in a change of 1.63 eV, against a bar of 0.50 and 1.60 for predicting no change"}}, "known_limit": "Against 12 measured cases on GaN and SiC, ten of this method's conduction edges were within about 0.8 eV, as often high as low. MgO's was about 3 eV too low, and that of an oxide of Al and Ti 1.5 eV too high. So a change in the barrier for electrons between insulators was no better than predicting none.", "caveats": ["By our own rule, a cell is partly crystallised if its cations' strongest Bragg peak is over half a perfect crystal's. Glassy ones have 0.15 to 0.4 of it, and some lie between.", "The hybrid's gaps of these glasses can miss those of real films by about 2 eV either way. Silica's is 9.9 eV against a measured 8.9 (Afanas'ev and Stesmans, 2000), and MgO's barriers on GaN are 2.3 eV for holes and 0.1 for electrons, against a measured 1.2 and 2.8 (Supardan and colleagues, 2019)."], "quench_ps": 13.8, "partly_crystallised": false, "density_g_cm3": 6.528, "optical_permittivity_zz": 3.463, "gap_ev": {"r2scan": 3.507, "hse06": 4.605, "dielectric_dependent_pbe0": 5.729, "dielectric_dependent_pbe0_with_vibrations": 5.328}, "cations": {"Ga": {"anions_around": 4.5, "median_bond_angstrom": 1.883}, "Hf": {"anions_around": 6.25, "median_bond_angstrom": 2.1}}, "largest_force_left_ev_angstrom": 0.043, "structure_from_learned_potential": {"lattice_angstrom": [[11.283, 0.0, 0.0], [0.0, 11.283, 0.0], [0.0, 0.0, 11.283]], "sites_fractional": [["Ga", 0.7461, 0.5636, 0.0181], ["O", 0.2752, 0.7141, 0.2801], ["O", 0.686, 0.5991, 0.1613], ["Ga", 0.3495, 0.8107, 0.8916], ["Hf", 0.7614, 0.7992, 0.9176], ["O", 0.5224, 0.09, 0.458], ["O", 0.5452, 0.1458, 0.8842], ["Hf", 0.0358, 0.7137, 0.9311], ["O", 0.8158, 0.7667, 0.5321], ["O", 0.7098, 0.976, 0.9081], ["O", 0.2499, 0.2323, 0.4458], ["O", 0.0802, 0.5404, 0.8966], ["O", 0.3079, 0.3872, 0.8784], ["O", 0.028, 0.2771, 0.8489], ["Hf", 0.6718, 0.0888, 0.7643], ["Ga", 0.4031, 0.078, 0.8257], ["Hf", 0.3177, 0.1959, 0.2837], ["O", 0.8734, 0.5003, 0.4248], ["Ga", 0.0805, 0.6963, 0.5591], ["Ga", 0.8003, 0.3468, 0.3808], ["O", 0.7968, 0.451, 0.655], ["Ga", 0.9635, 0.6145, 0.3095], ["Ga", 0.3256, 0.633, 0.6102], ["Hf", 0.264, 0.4252, 0.463], ["O", 0.1038, 0.0855, 0.6927], ["O", 0.1019, 0.7611, 0.0783], ["O", 0.8571, 0.0515, 0.7289], ["Hf", 0.1906, 0.9261, 0.6743], ["O", 0.6594, 0.6357, 0.3864], ["O", 0.249, 0.7728, 0.6041], ["O", 0.0388, 0.8358, 0.6438], ["O", 0.3071, 0.5709, 0.0529], ["Ga", 0.4031, 0.9752, 0.4539], ["Ga", 0.6746, 0.0271, 0.4468], ["O", 0.8639, 0.7423, 0.2697], ["Hf", 0.5674, 0.8369, 0.6546], ["O", 0.3722, 0.2947, 0.1226], ["O", 0.0837, 0.4165, 0.4195], ["O", 0.4755, 0.8401, 0.5039], ["Hf", 0.7565, 0.5933, 0.5444], ["Ga", 0.9366, 0.1904, 0.7513], ["O", 0.3337, 0.1359, 0.9714], ["Ga", 0.9046, 0.1466, 0.4704], ["Ga", 0.2478, 0.714, 0.1253], ["Hf", 0.2215, 0.1934, 0.6181], ["Hf", 0.6851, 0.7609, 0.2501], ["O", 0.2203, 0.7123, 0.8667], ["Ga", 0.4258, 0.9187, 0.1771], ["O", 0.2921, 0.9469, 0.8197], ["O", 0.25, 0.4128, 0.282], ["Hf", 0.0018, 0.4334, 0.5744], ["Ga", 0.6725, 0.0041, 0.0654], ["Ga", 0.5465, 0.5997, 0.7867], ["O", 0.8136, 0.4271, 0.9717], ["Ga", 0.253, 0.5449, 0.8922], ["O", 0.6181, 0.232, 0.6575], ["O", 0.7623, 0.1167, 0.126], ["O", 0.4751, 0.7605, 0.7997], ["O", 0.0107, 0.5139, 0.1988], ["O", 0.3864, 0.5782, 0.4685], ["O", 0.9288, 0.8358, 0.8471], ["O", 0.3538, 0.0119, 0.2966], ["O", 0.6549, 0.6433, 0.9069], ["O", 0.4084, 0.362, 0.5775], ["O", 0.7799, 0.2367, 0.8244], ["O", 0.6045, 0.6444, 0.637], ["O", 0.2821, 0.0193, 0.5555], ["O", 0.5617, 0.431, 0.7908], ["O", 0.472, 0.5372, 0.2481], ["O", 0.9219, 0.9852, 0.4869], ["Hf", 0.0667, 0.3437, 0.2421], ["O", 0.6935, 0.9701, 0.6014], ["O", 0.728, 0.3767, 0.2386], ["Hf", 0.9963, 0.3941, 0.9695], ["Hf", 0.8683, 0.8877, 0.6652], ["O", 0.6941, 0.8415, 0.0877], ["O", 0.9422, 0.2994, 0.1124], ["O", 0.0307, 0.7326, 0.4084], ["O", 0.9414, 0.2523, 0.5947], ["O", 0.1602, 0.1932, 0.2195], ["O", 0.5175, 0.0408, 0.1117], ["O", 0.657, 0.4127, 0.4508], ["O", 0.8721, 0.6712, 0.9937], ["O", 0.5953, 0.3133, 0.0474], ["O", 0.5054, 0.801, 0.2625], ["O", 0.1784, 0.5601, 0.5646], ["Ga", 0.4891, 0.195, 0.0327], ["Ga", 0.7004, 0.3542, 0.7416], ["O", 0.9351, 0.2544, 0.3498], ["O", 0.3725, 0.5552, 0.7486], ["O", 0.1601, 0.3555, 0.629], ["O", 0.7304, 0.9144, 0.3456], ["Ga", 0.41, 0.3719, 0.7453], ["O", 0.3545, 0.8307, 0.0559], ["Ga", 0.8899, 0.8429, 0.4006], ["Ga", 0.2583, 0.2761, 0.9922], ["Hf", 0.5471, 0.2751, 0.4919], ["Ga", 0.3566, 0.457, 0.1656], ["O", 0.4529, 0.2982, 0.347], ["O", 0.9572, 0.5996, 0.6206], ["O", 0.3538, 0.2043, 0.7323], ["O", 0.7392, 0.1812, 0.4431], ["Ga", 0.4185, 0.6738, 0.3375], ["O", 0.5114, 0.9888, 0.7302], ["O", 0.1488, 0.3691, 0.061], ["Hf", 0.76, 0.2842, 0.0894], ["Ga", 0.6259, 0.4993, 0.2897], ["O", 0.7271, 0.8068, 0.7449]]}, "structure_after_r2scan": {"lattice_angstrom": [[11.295, 0.198, 0.18], [0.198, 11.006, -0.023], [0.18, -0.023, 11.499]], "sites_fractional": [["Ga", 0.7493, 0.5547, 0.0179], ["O", 0.2701, 0.718, 0.2746], ["O", 0.6927, 0.5905, 0.1615], ["Ga", 0.3451, 0.8202, 0.8977], ["Hf", 0.751, 0.7879, 0.9038], ["O", 0.5174, 0.1119, 0.4492], ["O", 0.5378, 0.1646, 0.8715], ["Hf", 0.0317, 0.7153, 0.9313], ["O", 0.8091, 0.7477, 0.5296], ["O", 0.6954, 0.9704, 0.9], ["O", 0.2493, 0.2408, 0.4488], ["O", 0.0835, 0.5383, 0.9049], ["O", 0.3077, 0.3878, 0.8864], ["O", 0.0235, 0.2643, 0.8624], ["Hf", 0.6716, 0.089, 0.7595], ["Ga", 0.3965, 0.089, 0.8236], ["Hf", 0.323, 0.2099, 0.2864], ["O", 0.859, 0.499, 0.4249], ["Ga", 0.0762, 0.6746, 0.5593], ["Ga", 0.7896, 0.3328, 0.3869], ["O", 0.7818, 0.451, 0.6382], ["Ga", 0.9666, 0.5993, 0.3202], ["Ga", 0.3697, 0.6366, 0.6049], ["Hf", 0.2654, 0.4394, 0.4608], ["O", 0.1078, 0.0757, 0.6984], ["O", 0.089, 0.7707, 0.0758], ["O", 0.8596, 0.0362, 0.7315], ["Hf", 0.2085, 0.9144, 0.6745], ["O", 0.6414, 0.6348, 0.3746], ["O", 0.3557, 0.8013, 0.6356], ["O", 0.0617, 0.8213, 0.6422], ["O", 0.2981, 0.5806, 0.0502], ["Ga", 0.4054, 0.9886, 0.4485], ["Ga", 0.6592, 0.0149, 0.454], ["O", 0.8633, 0.729, 0.2743], ["Hf", 0.5514, 0.8419, 0.657], ["O", 0.3786, 0.2973, 0.1228], ["O", 0.0824, 0.4586, 0.4177], ["O", 0.5224, 0.8799, 0.4866], ["Hf", 0.7207, 0.5886, 0.5283], ["Ga", 0.943, 0.1732, 0.7607], ["O", 0.3385, 0.132, 0.9753], ["Ga", 0.9029, 0.1334, 0.4834], ["Ga", 0.2342, 0.728, 0.1255], ["Hf", 0.2072, 0.1975, 0.6166], ["Hf", 0.6899, 0.7607, 0.2437], ["O", 0.2147, 0.7257, 0.8658], ["Ga", 0.4249, 0.9248, 0.1711], ["O", 0.2881, 0.9574, 0.8227], ["O", 0.2451, 0.4168, 0.2792], ["Hf", 0.9767, 0.4193, 0.5605], ["Ga", 0.6775, 0.9973, 0.0584], ["Ga", 0.5377, 0.6017, 0.7993], ["O", 0.8215, 0.4119, 0.9782], ["Ga", 0.2531, 0.553, 0.8917], ["O", 0.614, 0.2347, 0.6504], ["O", 0.7808, 0.0991, 0.1096], ["O", 0.4879, 0.769, 0.8305], ["O", 0.0064, 0.5113, 0.1932], ["O", 0.4024, 0.5833, 0.4509], ["O", 0.9185, 0.8214, 0.833], ["O", 0.3606, 0.0214, 0.2949], ["O", 0.6603, 0.6254, 0.903], ["O", 0.4004, 0.3841, 0.5876], ["O", 0.7788, 0.2334, 0.8115], ["O", 0.5673, 0.6415, 0.6343], ["O", 0.2783, 0.0203, 0.5491], ["O", 0.5579, 0.4295, 0.7928], ["O", 0.4711, 0.5383, 0.2249], ["O", 0.9256, 0.9677, 0.4938], ["Hf", 0.067, 0.3456, 0.25], ["O", 0.6958, 0.9714, 0.6062], ["O", 0.7217, 0.3582, 0.2472], ["Hf", 0.0028, 0.3891, 0.9803], ["Hf", 0.87, 0.8717, 0.6609], ["O", 0.6985, 0.832, 0.0809], ["O", 0.9476, 0.2921, 0.1267], ["O", 0.0258, 0.7212, 0.4154], ["O", 0.9459, 0.2337, 0.6067], ["O", 0.1675, 0.1924, 0.2299], ["O", 0.5236, 0.0423, 0.1068], ["O", 0.6471, 0.4165, 0.4507], ["O", 0.8689, 0.6643, 0.9864], ["O", 0.6071, 0.3052, 0.0523], ["O", 0.5059, 0.8034, 0.2519], ["O", 0.2171, 0.592, 0.5678], ["Ga", 0.4959, 0.1962, 0.0267], ["Ga", 0.6959, 0.3532, 0.7346], ["O", 0.9463, 0.2658, 0.3821], ["O", 0.3722, 0.5612, 0.759], ["O", 0.1458, 0.3673, 0.6126], ["O", 0.7341, 0.9121, 0.3457], ["Ga", 0.406, 0.3752, 0.7515], ["O", 0.3415, 0.8445, 0.0593], ["Ga", 0.8848, 0.8324, 0.4011], ["Ga", 0.2633, 0.2753, 0.9996], ["Hf", 0.5322, 0.2892, 0.4994], ["Ga", 0.3466, 0.4647, 0.1594], ["O", 0.4361, 0.3307, 0.3624], ["O", 0.9761, 0.5756, 0.637], ["O", 0.339, 0.2116, 0.7258], ["O", 0.7461, 0.1701, 0.4432], ["Ga", 0.4179, 0.6745, 0.3179], ["O", 0.5058, 0.9999, 0.7275], ["O", 0.1509, 0.3666, 0.0712], ["Hf", 0.7695, 0.2733, 0.0961], ["Ga", 0.6178, 0.4926, 0.2788], ["O", 0.7169, 0.7955, 0.7347]]}, "run_times": ["r²SCAN and HSE06 on the channel's crystal in our DFT code (8 atoms): 8 s on 16 vCPUs (Intel Xeon).", "melt, quench and vibrations of the glass with PET-MAD, 6 runs (108 atoms): 5,828 to 6,264 s each on 4 vCPUs (AMD EPYC).", "r²SCAN relaxation of the glass in our DFT code, 6 runs (108 atoms): 236 to 1,474 s each on 16 vCPUs (AMD EPYC, Intel Xeon).", "levels of the glass in our DFT code, once with HSE06 and twice with dielectric-dependent PBE0, 6 runs (108 atoms): 441 to 980 s each on 16 vCPUs (AMD EPYC, Intel Xeon).", "melt and quench of the insulator on the channel with PET-MAD, 10 runs (288 atoms): 578 to 1,824 s each on 16 vCPUs (AMD EPYC, Intel Xeon).", "r²SCAN relaxation of the stack in our DFT code, 10 runs (384 atoms): 225 to 684 s each on 16 vCPUs (Intel Xeon)."]}